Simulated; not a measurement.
{"title": "Si₂H₆(g) → Si₂H₅* + H*, at the two atoms of one dimer (bare Ge and bare Si) on Ge(001)-2×1", "sort": "dissociative adsorption", "process": "epitaxy on Ge from the vapour, or its doping, pretreatment or contamination", "equation": "Si₂H₆(g) → Si₂H₅* + H*", "surface": "Ge(001)-2×1: rows of dimers, eight to a cell. It is clean. The site is the two atoms of one dimer (Ge and Si), which are bare. In the equation, * marks a group on the surface.", "molecules": ["disilane"], "series": [{"series": "dissociative adsorption, as the site's atoms change (reaction: Si₂H₆(g) → Si₂H₅* + H*; crystal: Ge; face: (001)-2×1; cover of the other sites: none; site: the two atoms of one dimer)", "what_changes": "the site's atoms", "here": "at the two atoms of one dimer (bare Ge and bare Si)"}, {"series": "dissociative adsorption, as the reaction changes (crystal: Ge; face: (001)-2×1; cover of the other sites: none; at the two atoms of one dimer (bare Ge and bare Si))", "what_changes": "the reaction", "here": "Si₂H₆(g) → Si₂H₅* + H*"}], "method": {"slab": "The slab has 7 atomic layers, and was built at the bulk's r²SCAN+rVV10 lattice constants. Its lowest two layers are held, as is the underside's ending of H. The top's reconstruction and cover were chosen, and weren't tested against others. For this record DFT relaxed all but the 64 held atoms of the slab's 144 (Ge₁₁₁SiH₃₂), in a periodic cell of 16.00 by 16.00 Å at 90° (2.56 nm²) that is 27.5 Å high.", "dft": "Plane-wave PAW DFT in our DFT code, with a cutoff of 510 eV (around which the plane waves fade out), the single k-point (0.25, 0.25), Gaussian smearing of 0.02 eV and a dipole correction. Each gas is one molecule in a box, at the same cutoff. Structures were converged on r²SCAN+rVV10's own forces, to 0.03 eV/Å unless a doubt says otherwise, by our optimiser, in which a learned potential only chooses the next point. Each energy is then a single point with a search for lower electronic states, magnetic ones included. The values in HSE06-D3(BJ), rev-vdW-DF2 and RPBE are such single points on r²SCAN+rVV10's structures, and not those methods' own minima or saddles. RPBE has no dispersion term, so can put a state that dispersion binds, as it does a large adsorbed molecule, far too high.", "search": "Paths were searched with the potential PET-MAD (PET-MAD-S 1.6, learned from r²SCAN without spin), with D3(BJ) added. From 2 choices of reacting atoms it relaxed 216 poses with the bonds half made, tried to climb from 33 of them to saddles, and drove the bonds from 36 other starts, and found 16 paths, repeats included. The choices were of these sorts: Si₂H₅ goes to the Ge atom and H to the Si atom; Si₂H₅ goes to the Si atom and H to the Ge atom. Some of those tries were on this slab with its other bare atoms of group IV capped by H, since the potential can let them catch the fragments. A saddle from there was only a first guess on the bare slab. 3 of the lowest paths were then tried in DFT. The record gives one that runs downhill from the gas if there is one, and otherwise the lowest, preferring those without side reactions. Each saddle has a negative curvature in DFT, and was followed down on both sides. A lower path, or another reaction altogether, may exist. Any barrier between the gas and the path's start wasn't searched for in DFT.", "zero_point_terms": "They are harmonic, from the vibrations of 14 atoms at and around the reacting bonds, with all the others held. Each is for r²SCAN+rVV10's own states, and needn't suit a method whose value is between others.", "warnings": "The optimiser's points go through the program's interface for dynamics, which can warn of a trajectory's energy whenever the search jumps to an unrelated structure. A real change of electronic state at a given structure shows against its single point, and is then listed as a doubt."}, "known_errors": ["This sort of step missed our check against measurements. Against 3 measured activation energies of hydrides' and HCl's sticking on Si(001) and Ge(001), with zero-point terms added and the lowest of our mechanisms for each, r²SCAN+rVV10 was off by 0.33 eV on average (98% of their mean size), and too low in each. On the same structures the error was 0.26 eV (77%) in HSE06-D3(BJ), 0.21 eV (62%) in rev-vdW-DF2, 0.19 eV (57%) in RPBE. An apparent activation energy of sticking is only a rough measure of the saddle's energy from the gas.", "In 94 random steps of this kind, a second search with two to four times the tries found a path more than 0.1 eV lower, or one with no barrier, in 6, where barriers averaged 1.0 eV. Six slower ones hadn't ended, and neither search can find a mechanism that wasn't among its routes.", "On our structures, mostly of non-metals, VASP's single points repeated 133 of r²SCAN+rVV10's barriers to 0.008 eV on average (1% of their mean size), and 159 reaction energies to 0.012 eV (1%). A finer k-mesh moved such values by under 0.01 eV on average (under 1%), and by 0.17 eV at most.", "Energies are electronic ones, extrapolated to no smearing, with no zero-point, thermal or entropy terms and no spin–orbit coupling. They hold for this slab and coverage, and the slab's size wasn't varied for this case."], "reacting_bonds": {"site_and_mechanism": "Si₂H₅ goes to the Ge atom and H to the Si atom", "bonds_to_form": ["Si146–Ge11", "H147–Si12"], "bonds_to_break": ["Si146–H147"]}, "outcome": "One saddle was found on the path.", "values": [{"quantity": "barrier", "definition": "The energy of the saddle less that of the adsorbed complex. The path itself starts 0.07 eV above the latter, and no barrier between those two was calculated.", "eV": {"r²SCAN+rVV10": 0.3, "HSE06-D3(BJ)": 0.39, "rev-vdW-DF2": 0.4, "RPBE": 0.24}, "agreement": "The slab's 3 methods with dispersion span 0.10 eV, or 33% of r²SCAN+rVV10's value.", "zero_point_term_to_add_eV": {"r²SCAN+rVV10": -0.02}}, {"quantity": "saddle's energy from the gas", "definition": "The energy of the saddle less that of the reactants apart. It's negative where the saddle lies below the gas's level.", "eV": {"r²SCAN+rVV10": -0.3, "HSE06-D3(BJ)": -0.38, "rev-vdW-DF2": -0.1, "RPBE": 0.48}, "agreement": "The slab's 3 methods with dispersion agree on the sign, and span 0.28 eV, or 93% of r²SCAN+rVV10's value. RPBE, without dispersion, has the opposite sign to r²SCAN+rVV10.", "zero_point_term_to_add_eV": {"r²SCAN+rVV10": 0.0}}, {"quantity": "reverse barrier", "definition": "The energy of the saddle less that of the path's end.", "eV": {"r²SCAN+rVV10": 1.83, "HSE06-D3(BJ)": 1.9, "rev-vdW-DF2": 1.66, "RPBE": 1.6}, "agreement": "The slab's 3 methods with dispersion span 0.24 eV, or 13% of r²SCAN+rVV10's value.", "zero_point_term_to_add_eV": {"r²SCAN+rVV10": -0.03}}, {"quantity": "largest rise", "definition": "Each method's own largest rise from one state to a later one, between the reactants and the products, among the states that it calculated. In r²SCAN+rVV10 it's from the adsorbed complex to the saddle.", "eV": {"r²SCAN+rVV10": 0.3, "HSE06-D3(BJ)": 0.39, "rev-vdW-DF2": 0.4, "RPBE": 0.48}, "agreement": "The slab's 3 methods with dispersion span 0.10 eV, or 33% of r²SCAN+rVV10's value.", "zero_point_term_to_add_eV": {"r²SCAN+rVV10": -0.02}}, {"quantity": "adsorption energy", "definition": "The energy of the adsorbed complex less that of the reactants apart. It's negative where the gas binds, before it reacts. Only places near the reacting sites were searched.", "eV": {"r²SCAN+rVV10": -0.6, "HSE06-D3(BJ)": -0.77, "rev-vdW-DF2": -0.49, "RPBE": 0.24}, "agreement": "The slab's 3 methods with dispersion agree on the sign, and span 0.28 eV, or 47% of r²SCAN+rVV10's value. RPBE, without dispersion, has the opposite sign to r²SCAN+rVV10.", "zero_point_term_to_add_eV": {"r²SCAN+rVV10": 0.02}}, {"quantity": "reaction energy", "definition": "The energy of the path's end less that of the reactants apart. It's negative where the step releases energy. The product is the minimum in which this path ends, and may not be the lowest.", "eV": {"r²SCAN+rVV10": -2.13, "HSE06-D3(BJ)": -2.28, "rev-vdW-DF2": -1.76, "RPBE": -1.12}, "agreement": "The slab's 3 methods with dispersion agree on the sign, and span 0.52 eV, or 24% of r²SCAN+rVV10's value. RPBE, without dispersion, has the same sign as r²SCAN+rVV10.", "zero_point_term_to_add_eV": {"r²SCAN+rVV10": 0.04}}], "rate_constants": {"about": "log₁₀ of rates in s⁻¹ over one saddle at one site, by harmonic transition-state theory. Each takes its method's energies, and r²SCAN+rVV10's quantum vibrations of the atoms that the zero-point terms cover, with those under 50 cm⁻¹ raised to that. The spread is that of the methods with dispersion. It isn't the whole error, since tunnelling, other paths, anharmonic motion and the other atoms' entropy are left out. None is given where a barrier is too low for the theory, or from a molecule that the method binds by under 3kT. They haven't been checked against measurements, and aren't rates of growth or etching.", "tables": [{"of": "From the gas over the saddle. It's for a free site and an ideal gas at 1 Torr, and holds while adsorbed molecules mostly desorb again. None is given where they would mostly fill the site.", "rates": [{"celsius": 300, "log10_per_second": {"r²SCAN+rVV10": 3.6, "HSE06-D3(BJ)": 4.3, "rev-vdW-DF2": 1.8, "RPBE": -3.2}, "spread_in_decades": 2.5}, {"celsius": 400, "log10_per_second": {"r²SCAN+rVV10": 3.3, "HSE06-D3(BJ)": 3.9, "rev-vdW-DF2": 1.8, "RPBE": -2.5}, "spread_in_decades": 2.1}, {"celsius": 500, "log10_per_second": {"r²SCAN+rVV10": 3.1, "HSE06-D3(BJ)": 3.6, "rev-vdW-DF2": 1.8, "RPBE": -2.0}, "spread_in_decades": 1.8}]}, {"of": "From the adsorbed complex over the saddle. The molecule can desorb instead, so this doesn't rank gases by how readily they react.", "rates": [{"celsius": 300, "log10_per_second": {"r²SCAN+rVV10": 9.6, "HSE06-D3(BJ)": 8.8, "rev-vdW-DF2": 8.7, "RPBE": null}, "spread_in_decades": 0.9}, {"celsius": 400, "log10_per_second": {"r²SCAN+rVV10": 9.9, "HSE06-D3(BJ)": 9.3, "rev-vdW-DF2": 9.2, "RPBE": null}, "spread_in_decades": 0.7}, {"celsius": 500, "log10_per_second": {"r²SCAN+rVV10": 10.2, "HSE06-D3(BJ)": 9.6, "rev-vdW-DF2": 9.6, "RPBE": null}, "spread_in_decades": 0.6}]}, {"of": "Backwards from the path's end over the saddle.", "rates": [{"celsius": 300, "log10_per_second": {"r²SCAN+rVV10": -3.1, "HSE06-D3(BJ)": -3.7, "rev-vdW-DF2": -1.6, "RPBE": -1.1}, "spread_in_decades": 2.1}, {"celsius": 400, "log10_per_second": {"r²SCAN+rVV10": -0.7, "HSE06-D3(BJ)": -1.3, "rev-vdW-DF2": 0.5, "RPBE": 1.0}, "spread_in_decades": 1.8}, {"celsius": 500, "log10_per_second": {"r²SCAN+rVV10": 1.0, "HSE06-D3(BJ)": 0.6, "rev-vdW-DF2": 2.1, "RPBE": 2.5}, "spread_in_decades": 1.5}]}]}, "notes": ["HSE06-D3(BJ)'s values are less sure, since the program warned of the adsorbed complex (dispersion reference change)."], "states": {"about": "All of these are r²SCAN+rVV10's, unless a key names another method. An atom's number is its place in the cell, and a bonded neighbour is any atom within about 1.3 times the sum of the covalent radii, which at a saddle can be a mere contact. Energies count from the surface before the step, with any arriving gas far away. An imaginary wavenumber is from DFT's curvature along a direction that the optimiser's model gave, so its size is a lower limit. Stiff vibrations are the harmonic ones above 1300 cm⁻¹, of the atoms around the reacting bonds alone. Bader's charges are left out where their basins were doubtful, and on a slab with covalent bonds between like atoms, where their signs can mislead. Löwdin's are on another scale, and are too positive by the electrons that their orbitals miss, as their mean shows. A slab's gap and edges are those of the whole thin slab at its k-points, surface states and underside included, so they aren't the material's own. Those points omit Γ, so they can overstate even the slab's gap, and serve only to compare states. Where a molecule has no bound empty level, its LUMO is a state of its box. The dipole is the whole cell's, and is positive where its positive end is on top.", "in_order": [{"state": "the surface before the step", "is": "a minimum", "bonded_neighbours_Å": {"Ge11": "Si12 2.46, Ge23 2.53, Ge27 2.53", "Si12": "Ge28 2.38, Ge24 2.38, Ge11 2.46"}, "loewdin_charges_e": {"Ge11": -0.12, "Si12": 0.27, "mean of all atoms": 0.03}, "gap_eV": {"r²SCAN+rVV10": 0.7, "HSE06-D3(BJ)": 1.05}, "band_edges_from_the_vacuum_eV": {"r²SCAN+rVV10": {"highest_filled": -5.14, "lowest_empty": -4.44}, "HSE06-D3(BJ)": {"highest_filled": -5.23, "lowest_empty": -4.18}}, "dipole_e_Å": -0.11}, {"state": "the arriving gas", "is": "a molecule of Si₂H₆", "lengths_Å": {"Si146–H147": 1.48}, "stiff_vibrations_per_cm": [2209, 2214, 2215, 2216, 2224, 2225], "bonded_neighbours_Å": {"Si146": "H149 1.48, H148 1.48, H147 1.48, Si145 2.34", "H147": "Si146 1.48"}, "loewdin_charges_e": {"Si146": 0.4, "H147": -0.07, "mean of all atoms": 0.05}, "homo_lumo_gap_eV": {"r²SCAN+rVV10": 7.19, "HSE06-D3(BJ)": 7.45}}, {"state": "the adsorbed complex", "is": "a minimum off the path, the lowest that was found with the gas whole, which may lie at another site", "energy_eV": -0.6, "lengths_Å": {"Si146–H147": 1.56, "H147–Si12": 1.8, "Si146–Si12": 3.1}, "stiff_vibrations_per_cm": [1785, 2211, 2216, 2224, 2229, 2245], "bonded_neighbours_Å": {"Si12": "H147 1.80, Ge28 2.41, Ge24 2.41, Ge11 2.51", "Si146": "H149 1.48, H148 1.48, H147 1.56, Si145 2.34", "H147": "Si146 1.56, Si12 1.80"}, "loewdin_charges_e": {"Si12": 0.26, "Si146": 0.49, "H147": -0.08, "mean of all atoms": 0.03}, "gap_eV": {"r²SCAN+rVV10": 0.72, "HSE06-D3(BJ)": 1.07}, "dipole_e_Å": 0.2}, {"state": "the path's start", "is": "a minimum", "energy_eV": -0.53, "lengths_Å": {"Si146–Ge11": 3.48, "H147–Si12": 1.78, "Si146–H147": 1.57}}, {"state": "the saddle", "is": "a saddle", "energy_eV": -0.3, "lengths_Å": {"Si146–Ge11": 2.78, "H147–Si12": 1.58, "Si146–H147": 1.79}, "angles_deg": {"H147–Si146–Ge11": 81, "Si146–H147–Si12": 117}, "imaginary_wavenumber_per_cm": 147, "stiff_vibrations_per_cm": [1784, 2117, 2137, 2190, 2214, 2220], "bonded_neighbours_Å": {"Ge11": "Si12 2.48, Si146 2.78, Ge27 2.49, Ge23 2.50", "Si12": "H147 1.58, Ge28 2.41, Ge24 2.42, Ge11 2.48, Si146 2.88", "Si146": "H149 1.48, H148 1.50, H147 1.79, Si145 2.34, Si12 2.88, Ge11 2.78", "H147": "Si12 1.58, Si146 1.79"}, "loewdin_charges_e": {"Ge11": -0.18, "Si12": 0.22, "Si146": 0.46, "H147": -0.04, "mean of all atoms": 0.03}, "gap_eV": {"r²SCAN+rVV10": 0.77, "HSE06-D3(BJ)": 1.12}, "dipole_e_Å": 0.05}, {"state": "the path's end", "is": "a minimum", "energy_eV": -2.13, "lengths_Å": {"Si146–Ge11": 2.38, "H147–Si12": 1.49, "Si146–H147": 3.9}, "stiff_vibrations_per_cm": [2092, 2147, 2182, 2192, 2200, 2215], "bonded_neighbours_Å": {"Ge11": "Si146 2.38, Si12 2.45, Ge23 2.46, Ge27 2.47", "Si12": "H147 1.49, Ge24 2.41, Ge28 2.41, Ge11 2.45", "Si146": "H149 1.49, H148 1.49, Si145 2.34, Ge11 2.38", "H147": "Si12 1.49"}, "loewdin_charges_e": {"Ge11": -0.03, "Si12": 0.21, "Si146": 0.29, "H147": -0.05, "mean of all atoms": 0.03}, "gap_eV": {"r²SCAN+rVV10": 0.77, "HSE06-D3(BJ)": 1.12}, "dipole_e_Å": 0.01}]}, "structures": {"about": "Positions in Å of the reacting groups and the atoms that hold them, with the vacuum along +z. The slab is periodic in its plane, so two bonded atoms may be printed a cell apart. The minima and saddles are r²SCAN+rVV10's.", "the path's start": "Ge11 8.67 7.98 15.68; Si12 11.07 8.01 14.98; Ge23 8.11 6.11 14.10; Ge24 11.89 5.91 14.13; Ge27 8.10 9.87 14.12; Ge28 11.88 10.10 14.09; Si145 9.77 9.61 18.64; Si146 11.29 7.95 17.98; H147 11.87 8.24 16.55; H148 12.56 7.94 18.75; H149 10.74 6.57 17.91; H150 8.67 8.93 19.36; H151 10.48 10.53 19.57; H152 9.24 10.38 17.49", "the saddle": "Ge11 8.74 8.02 15.53; Si12 11.16 8.01 15.02; Ge23 8.11 6.07 14.10; Ge24 11.89 5.90 14.11; Ge27 8.12 9.92 14.06; Ge28 11.89 10.11 14.08; Si145 8.78 9.88 18.39; Si146 10.36 8.28 17.77; H147 11.63 8.04 16.53; H148 11.64 8.61 18.47; H149 10.02 6.89 18.16; H150 7.56 9.12 18.79; H151 9.24 10.74 19.52; H152 8.43 10.78 17.25", "the path's end": "Ge11 8.86 7.99 15.33; Si12 11.31 8.00 15.25; Ge23 8.11 6.03 14.05; Ge24 11.88 5.94 14.12; Ge27 8.11 9.97 14.06; Ge28 11.88 10.06 14.13; Si145 5.72 8.64 17.55; Si146 7.96 7.95 17.53; H147 11.77 8.00 16.68; H148 8.72 8.90 18.38; H149 8.10 6.58 18.10; H150 4.86 7.72 16.74; H151 5.16 8.70 18.92; H152 5.64 9.99 16.93"}, "run_times": ["relaxations with the learned potential PET-MAD and D3(BJ) (144 atoms): 72 s on 8 vCPUs (AMD EPYC).", "r²SCAN+rVV10 relaxation in our DFT code, with the learned potential PET-MAD choosing the steps, 6 runs (144 to 152 atoms): 93 to 226 s each on 16 vCPUs (AMD EPYC, Intel Xeon).", "r²SCAN+rVV10 single point in our DFT code, with a search for lower electronic states, 9 runs (144 to 152 atoms): 230 to 752 s each on 16 vCPUs (AMD EPYC, Intel Xeon).", "search for the step's paths with the learned potential PET-MAD and D3(BJ), 2 runs (152 to 166 atoms): 4,214 to 8,400 s each on 16 vCPUs (AMD EPYC).", "r²SCAN+rVV10 relaxation of a molecule in our DFT code, with the learned potential PET-MAD choosing the steps (8 atoms): 16 s on 8 vCPUs (AMD EPYC).", "r²SCAN+rVV10 single point of a molecule in our DFT code, with a search for lower electronic states (8 atoms): 25 s on 8 vCPUs (AMD EPYC).", "r²SCAN+rVV10 search for saddles and their ends in our DFT code, with the learned potential PET-MAD choosing the steps (152 atoms): 2,004 s on 16 vCPUs (AMD EPYC).", "rev-vdW-DF2 single point of a molecule in our DFT code, with a search for lower electronic states (8 atoms): 11 s on 8 vCPUs (AMD EPYC).", "RPBE single point of a molecule in our DFT code, with a search for lower electronic states (8 atoms): 6 s on 8 vCPUs (AMD EPYC).", "HSE06-D3(BJ) single point of a molecule in our DFT code, with a search for lower electronic states (8 atoms): 13 s on 8 vCPUs (AMD EPYC).", "rev-vdW-DF2 single point in our DFT code, with a search for lower electronic states (144 atoms): 136 s on 16 vCPUs (AMD EPYC).", "RPBE single point in our DFT code, with a search for lower electronic states (144 atoms): 181 s on 16 vCPUs (AMD EPYC).", "HSE06-D3(BJ) single point in our DFT code, with a search for lower electronic states (144 atoms): 35 s on one H200.", "rev-vdW-DF2 single points on 3 structures in our DFT code, with a search for lower electronic states (152 atoms): 592 s on 16 vCPUs (AMD EPYC).", "RPBE single points on 3 structures in our DFT code, with a search for lower electronic states (152 atoms): 470 s on 16 vCPUs (AMD EPYC).", "HSE06-D3(BJ) single points on 3 structures in our DFT code, with a search for lower electronic states (152 atoms): 104 s on one H200.", "r²SCAN+rVV10 force constants by finite differences in our DFT code, 4 runs (144 to 152 atoms): 1,045 to 2,543 s each on 16 vCPUs (AMD EPYC).", "r²SCAN+rVV10 force constants by finite differences in our DFT code (8 atoms): 80 s on 8 vCPUs (AMD EPYC)."]}